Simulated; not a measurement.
{"property": "XPS core-level shifts at a defect", "host": "β-Si₃N₄", "formula": "Si3N4", "space_group": "P6_3/m", "defect": "Si on a site of N next to a vacancy of N", "symbol": "Si_N–v_N(0)", "charge": 0, "series": ["Core-level shifts of the host's atoms around native defects in β-Si₃N₄"], "method": "Every value is calculated by DFT, and not measured, in the plane-wave PAW program VASP 6.6.1. The cell has 168 sites, on a lattice from r²SCAN in our DFT code, with one mean-value k-point, a cutoff of 410 eV and the PAW files N and Si_GW. The start is the lowest state of this charge in an earlier search of many sites, shapes and spins, in r²SCAN and HSE06. Its relaxation is in the meta-GGA r²SCAN, as a closed shell. That state's bonds, charges and core levels are used to choose at most three atoms, within 5.5 Å of the defect. On that structure, r²SCAN, the screened hybrid HSE06 and the GGA PBEsol give each one's binding energy as the difference of two total energies (ΔSCF), without and with a whole core hole. Its electron leaves the cell, the valence electrons relax, and the atoms and the other core electrons are held. The hole has no spin, and there is no spin–orbit coupling. Such an energy holds a constant of the PAW file, so only its shift is given, from a reference in the same supercell. Our own code aligns each cell with the perfect one by its far atoms' core levels, and takes out the potential of a charged defect's images, as Kumagai and Oba's point charges (Phys. Rev. B 89, 195205) in the crystal's calculated static permittivity. Bader charges are from critic2, with the smooth valence density summed in the whole density's basins, so they can differ from all-electron ones. The warm-ups start from neutral atoms' density, which in a charged cell draws a harmless warning from VASP's mixer (BRMIX).", "definitions": "A positive shift is to a higher binding energy. It's that between two peaks of one sample, with one Fermi level, in the limit of few defects. A defect that moves the Fermi level also moves all the peaks together, which isn't counted. A charged defect's own potential is counted, with no screening by free carriers or by a nearby defect of the other sign. The initial-state part is from the Kohn–Sham core level in the ground state, and the screening part is the rest, which is negative where the electrons screen the hole better than at the reference. The final state is the one that an SCF with a closed shell reached, and there are no satellites, widths or intensities. Few atoms lie beside a dilute defect, so a shift doesn't show that its peak could be seen. A small v is a vacancy.", "lab_check": "This method missed its lab check, whose mark was a mean miss of 25%. On 36 shifts of a host's atom with one or two known bonds changed, r²SCAN's mean miss was 0.63 eV, or 56% of the measured shifts' mean size (59% in HSE06 and 52% in PBEsol). Of the 34 that were measured at 0.3 eV or more, it gave 33 the right sign and 1 almost no shift, but it gave the smaller shift of Si–H in silicon the wrong sign. All are lines of O, C, Si, Ge or As, so no metal's line was checked, and none was measured at a lone defect in a bulk crystal. They are of the same bond at a surface, at an interface or in a film, where its strain, screening and charge differ. Our shift was too large in 13 of the 14 where our defect was charged (mostly O–H), and too small in 15 of the 22 where it was neutral. On 6 shifts between two forms of a guest, mostly in heavily doped or implanted samples, r²SCAN's mean miss was 2.55 eV (89%), with every sign right. Most of that miss is from two shifts in SiO₂ between forms of opposite charge, which it made about 2.5 times too large.", "known_error": "In our tests in r²SCAN, a cell about twice as large moved 35 shifts at 16 charged defects by a mean 0.02 eV (1.5% of their mean size) and at most 0.08, and 12 shifts at 6 neutral ones by a mean 0.04 eV (6%) and at most 0.15, at a deep defect in silicon. A cutoff of 600 eV with harder PAW files for the light elements moved 20 shifts by a mean 0.01 eV (0.7%). Like atoms' core levels in the perfect cells differ by up to 0.04 eV, and mostly by under 0.01, so a shift of under 0.1 eV means little. Searching 61 defects again, with three times the random moves, found a lower state at 7 of their 183 stable charges (4%).", "notes": ["In r²SCAN 0.89 electrons lie in Bader basins with no nucleus, in the vacancy or in bonds, and no atom's charge counts them.", "In our tests on a few gas molecules, the frozen core of this PAW file for Si made Si 2p shifts about 10% larger than all-electron ΔSCF's in PySCF with bonds to F or Cl, and about 20% with bonds to O."], "lines": [{"line": "Si 2p", "atom": "Si1", "which": "part of the defect itself, on no site of Si's own or sharing one", "neighbours_in_r²SCAN": "4 Si at 2.14 to 2.33 Å", "Bader_charge_in_r²SCAN_e": 1.11, "against": "the line of Si in the perfect crystal", "shift_eV": {"r²SCAN": -4.03, "HSE06": -3.92, "PBEsol": -3.63}, "agreement_between_methods": "The three methods agree on the sign. They span 0.40 eV, or 10% of their mean size.", "parts_in_r²SCAN_eV": {"initial_state": -3.15, "screening": -0.88}, "alignment_and_images_included_in_r²SCAN_eV": 0.05, "reference_sites_in_r²SCAN": [{"neighbours": "4 N at 1.73 to 1.74 Å", "Bader_charge_e": 3.08}]}, {"line": "N 1s", "atom": "N7", "which": "of the N at and around the defect, the one with the largest initial-state shift, which is on or near a site of its own, 2.7 Å from the nearest part of the defect", "neighbours_in_r²SCAN": "3 Si at 1.76 to 1.77 Å", "Bader_charge_in_r²SCAN_e": -2.28, "against": "the line of N on the same kind of site in the perfect crystal", "shift_eV": {"r²SCAN": 0.23, "HSE06": 0.25, "PBEsol": 0.21}, "shift_from_the_mean_line_of_all_its_sites_eV": {"r²SCAN": 0.33, "HSE06": 0.35, "PBEsol": 0.31}, "agreement_between_methods": "The three methods agree on the sign. They span 0.04 eV, or 17% of their mean size.", "parts_in_r²SCAN_eV": {"initial_state": 0.51, "screening": -0.28}, "alignment_and_images_included_in_r²SCAN_eV": 0.05, "reference_sites_in_r²SCAN": [{"is_this_atom's": true, "share": 0.75, "neighbours": "3 Si at 1.73 to 1.74 Å", "Bader_charge_e": -2.31, "shift_from_the_mean_eV": 0.1}, {"share": 0.25, "neighbours": "3 Si at 1.73 Å", "Bader_charge_e": -2.31, "shift_from_the_mean_eV": -0.3}]}, {"line": "N 1s", "atom": "N17", "which": "of the N at and around the defect, the one with the largest negative initial-state shift, which is on or near a site of its own, 4.9 Å from the nearest part of the defect", "neighbours_in_r²SCAN": "3 Si at 1.72 to 1.73 Å", "Bader_charge_in_r²SCAN_e": -2.31, "against": "the line of N on the same kind of site in the perfect crystal", "shift_eV": {"r²SCAN": -0.14, "HSE06": -0.14, "PBEsol": -0.12}, "shift_from_the_mean_line_of_all_its_sites_eV": {"r²SCAN": -0.04, "HSE06": -0.04, "PBEsol": -0.03}, "agreement_between_methods": "The three methods agree on the sign. They span 0.02 eV, or 15% of their mean size.", "parts_in_r²SCAN_eV": {"initial_state": -0.17, "screening": 0.03}, "alignment_and_images_included_in_r²SCAN_eV": 0.05, "reference_sites_in_r²SCAN": [{"is_this_atom's": true, "share": 0.75, "neighbours": "3 Si at 1.73 to 1.74 Å", "Bader_charge_e": -2.31, "shift_from_the_mean_eV": 0.1}, {"share": 0.25, "neighbours": "3 Si at 1.73 Å", "Bader_charge_e": -2.31, "shift_from_the_mean_eV": -0.3}]}], "structure_in_r²SCAN": {"shape": "One Si lies 0.84 Å from a 3-fold site of N, with 4 Si at 2.14 to 2.33 Å. A 3-fold site of N is empty, 2.09 Å from the Si. Of the host's other atoms, these have drawn together: Si–Si from 3.00 to 2.37 Å. The empty site of N is of kind 2 of 2, which has 3 Si at 1.73 Å in the perfect crystal. The site of N that holds Si is of kind 1 of 2, which has 3 Si at 1.73 to 1.74 Å in the perfect crystal.", "largest_force_eV_per_Å": 0.02, "triplet_above_the_closed_shell_at_this_structure_and_k_point_eV": 2.02, "nearest_and_most_shifted_atoms": {"columns": "atom, x, y and z (Å from the defect's middle), Bader charge (e), and initial-state shift (eV; N 1s and Si 2p) from its own site in the perfect crystal, or for one of the defect's own atoms from its reference", "rows": ["Si1 0.345 0.987 -0.002 +1.11 -3.15", "Si2 1.129 -1.003 -0.002 +2.10 -0.80", "Si3 -0.450 -2.767 -0.002 +2.19 -0.25", "Si4 -1.910 0.394 0.000 +2.38 +0.05", "Si5 0.961 2.378 1.602 +1.91 -0.57", "Si6 0.962 2.377 -1.605 +1.90 -0.57", "N7 -3.048 -0.942 0.000 -2.28 +0.51", "N8 -0.376 -0.940 2.771 -2.29 +0.44", "N9 -0.378 -0.941 -2.778 -2.29 +0.44", "N10 -1.336 -3.211 1.426 -2.31 +0.09", "N11 -1.339 -3.212 -1.431 -2.31 +0.08", "N12 2.081 -0.985 1.495 -2.30 -0.04", "N13 2.080 -0.985 -1.500 -2.30 -0.04", "N14 -2.127 1.120 -1.568 -2.31 -0.14", "N15 -2.126 1.121 1.568 -2.31 -0.15", "N16 1.097 -3.599 0.004 -2.31 -0.06", "N17 -2.778 3.305 -2.970 -2.31 -0.17"]}, "primitive_cell_Å": ["0.0000 0.0000 -2.9061", "3.8027 -6.5865 0.0000", "-7.6055 0.0000 0.0000"], "supercell_matrix": [[0, 2, 1], [0, 1, -1], [-4, -1, 0]], "nearest_image_Å": 13.2}, "run_times": ["r²SCAN relaxation in VASP, with core levels and a triplet's single point (167 atoms): 599 s on 16 vCPUs (AMD EPYC).", "r²SCAN relaxation of the perfect cell in VASP, with core levels and Bader charges (168 atoms): 447 s on 16 vCPUs (AMD EPYC).", "r²SCAN single point in VASP, and its Bader charges in critic2, 2 runs (167 to 168 atoms): 252 to 265 s each on 16 vCPUs (AMD EPYC).", "r²SCAN single points without a core hole and with each, in VASP, from a semilocal warm-up, 3 runs (167 to 168 atoms): 382 to 1,094 s each on 16 vCPUs (AMD EPYC, Intel Xeon).", "HSE06 single point without a core hole, in VASP, from a semilocal warm-up, 2 runs (167 to 168 atoms): 684 to 686 s each on 16 vCPUs (Intel Xeon).", "HSE06 single point with a core hole, in VASP, from a semilocal warm-up, 6 runs (167 to 168 atoms): 713 to 873 s each on 16 vCPUs (AMD EPYC, Intel Xeon).", "PBEsol single points without a core hole and with each, in VASP, from a semilocal warm-up, 3 runs (167 to 168 atoms): 148 to 326 s each on 16 vCPUs (Intel Xeon).", "PBEsol single point without a core hole, in VASP, from a semilocal warm-up (168 atoms): 168 s on 16 vCPUs (AMD EPYC)."]}